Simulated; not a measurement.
{"formula": "NiRhIO6", "space_group": "P-31c", "property": "effective masses", "method": {"name": "r²SCAN without spin–orbit coupling or phonons, as the bare bands' conductivity masses, averaged over each edge's carriers at 300 K", "program": "The DFT code and BoltzTraP2 26.3.1", "known_error": "We have no test on magnets or on bands as narrow as its holes', whose masses depend strongly on the functional, and whose real carriers often hop as small polarons."}, "notes": ["A carrier's mass is the harmonic mean over directions.", "The distance to the next band is the least at one k-point, among the states within 0.1 eV of the edge.", "The moments are held in their order, which a real crystal may have lost at 300 K. Another order, even of nearly the same energy, can halve or double a heavy mass.", "Coordinates of k are in the reciprocal axes of the conventional cell.", "The remaining notes are on the crystal's structure and ground state.", "r²SCAN can choose the wrong magnetic order, or give one to a crystal that really has none."], "caution": "Some of these results are doubtful; see the notes after them.", "structure": {"cell": {"a": 5.083, "c": 8.747}, "sites": [["Ni", "2b", 0, 0, 0], ["Rh", "2c", "1/3", "2/3", 0.25], ["I", "2d", "2/3", "1/3", 0.25], ["O", "12i", 0.0142, 0.3554, 0.6297]], "relaxed_in": "r²SCAN", "starting_structure": "a calculated one from the Alexandria database"}, "values": {"electron_mass_mₑ": 1.9, "electron_masses_by_direction_mₑ": {"in the ab plane": 1.9, "along c": 1.8}, "electron_density_of_states_mass_mₑ": 4.5, "effective_density_of_conduction_states_at_300_K_per_cm3": 2.4e+20, "conduction_bottom_at": "Γ", "distance_to_the_next_conduction_band_of_its_spin_eV": 0.22, "hole_mass_mₑ": 4.4, "hole_masses_by_direction_mₑ": {"in the ab plane": 3.7, "along c": 7.0}, "hole_density_of_states_mass_mₑ": 13, "effective_density_of_valence_states_at_300_K_per_cm3": 1.2e+21, "valence_top_at": "near k = (0.53, −0.1, 0.24)", "distance_to_the_next_valence_band_of_its_spin_eV": 0.01}, "ground_state": {"method": "r²SCAN", "program": "dft", "energy_above_hull_meV_per_atom": 71, "magnetic_order": "antiferromagnetic"}, "notes_on_the_results": {"notes": ["The gap of these bands, 1.40 eV, is well under HSE06's, 2.62, but HSE06 can overstate the gaps of such compounds, so either may be the nearer.", "The remaining notes are on the crystal's structure and ground state.", "Without a U, the gap in r²SCAN of a compound with moments on an open d shell can be several times too narrow."]}, "run_times": {"this_property": ["r²SCAN single point with band energies, 6 runs (18 atoms, 320 k-points, spin-polarised): from 19 s (bands at 1 k-point) to 87 s (bands at 320 k-points) on 16 vCPUs (Intel Xeon), summing to 4.7 min.", "BoltzTraP2, band interpolation and Boltzmann transport (18 atoms, 12 bands, 489 irreducible k-points): 18 s on 4 vCPUs (AMD EPYC).", "Together these used 76 vCPU-minutes."]}}